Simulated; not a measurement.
{"formula": "In2Se", "space_group": "P-3m1", "property": "electric field gradients and quadrupole couplings", "method": {"name": "r²SCAN+rVV10", "program": "dft", "known_error": "In our tests on 74 crystals, 83 quadrupole couplings of various elements lay typically 10% from the measured ones, and within 25% four times in five, though small ones can be far off."}, "notes": ["The gradients are for atoms at rest. Vzz is the tensor's principal value of largest size. A coupling is the size of eQVzz/h, for the isotope's tabulated quadrupole moment Q (Stone, IAEA, INDC(NDS)-0833, 2021).", "Spin–orbit coupling is left out, which can move the gradients at and beside In. In our tests it moved some heavy elements' by next to nothing, and Bi's in Bi₂Se₃ by over half."], "caution": "Some of these results are doubtful; see the notes after them.", "values": {"sites": {"In": {"Vzz_1e21_V_per_m2": -3.74, "asymmetry": 0.0, "Vzz_axis": "along c", "isotope": "115In", "quadrupole_coupling_size_MHz": 69.8, "highest_NQR_line_MHz": 11.6}, "Se": {"Vzz_1e21_V_per_m2": 2.23, "asymmetry": 0.0}}}, "structure": {"cell": {"a": 4.099, "c": 5.496}, "sites": [["In", "2d", "1/3", "2/3", 0.3137], ["Se", "1a", 0, 0, 0]], "relaxed_in": "r²SCAN+rVV10", "starting_structure": "a calculated one from the Alexandria database"}, "ground_state": {"method": "r²SCAN+rVV10", "program": "dft", "energy_above_hull_meV_per_atom": 49, "magnetic_order": "none"}, "notes_on_the_results": {"notes": ["By Löwdin's projections, In's p orbital along the axis of Vzz holds 0.54 electrons, and the two across it 0.48 each on average. These counts move charge from anions to cations, so they compare only between sites with like neighbours, and to about 0.03 electron. In our tests an imbalance of under 0.2 electron followed the gradient poorly.", "At Se, a coarser mesh of k-points may change the gradient by up to a quarter, or by 0.04 × 10²¹ V/m² where it is small."]}, "run_times": {"this_property": ["r²SCAN+rVV10 single point with electric field gradients, 2 runs (3 atoms): 9 s (6,000 k-points) and 18 s (13,122 k-points) on 16 vCPUs (AMD EPYC).", "r²SCAN+rVV10 single point (3 atoms, 3,072 k-points): 19 s on 4 vCPUs (AMD EPYC).", "Together these used 8.5 vCPU-minutes."]}}